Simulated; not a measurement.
{"formula": "LiH4IO6·H2O", "space_group": "P-1", "property": "Seebeck coefficient against doping and temperature", "of": {"carriers": "electrons"}, "method": {"name": "Boltzmann equation at a constant relaxation time, on HSE06's bands with spin–orbit coupling, as our own script fitted them to its levels and r²SCAN's", "program": "The DFT code and BoltzTraP2 26.3.1", "known_error": "In our only tests with gaps over 1 eV in r²SCAN, on three oxides and TiCoSb, whose gaps reach 2.2 eV, it fell short of all 14 measured coefficients, typically by a third. Our checks add no k-points between the lines that a note describes, so a value can occasionally be off by several times what they show, above all where many bands cross near an edge, as in a supercell."}, "notes": ["Each mass is that of one parabolic band with as many electrons and the same conductivity or Seebeck coefficient.", "The values without an axis are for grains of all orientations side by side. In so low a symmetry the axes are the conductivity's principal ones, which are found anew at each doping and temperature.", "While one sign of carrier conducts, the coefficient depends on how the relaxation time changes with energy, and not on its length. The second set of values has scattering in proportion to the density of states, which in doped crystals missed measurements by more, nearly always falling short, and sometimes had the wrong sign.", "The highest power factor is sought among the dopings of 10¹⁷ to 10²¹ per cm³ that give the coefficient the carriers' own sign, and leave the Fermi level within 0.5 eV of the gap.", "Doping only moves the Fermi level in the static crystal's bands, which is crude at 10²¹ per cm³. Phonon drag and polarons are left out, and whether the crystal can be so doped or so heated isn't calculated.", "The remaining notes are on the crystal's structure and ground state.", "The gap in r²SCAN+rVV10 is typically 20 to 30% too narrow, by our tests."], "values": {"net_doping_per_cm3": [1e+18, 1e+19, 1e+20, 1e+21], "seebeck_coefficient_microvolt_per_K": {"300 K": [-463, -269, -103, -21], "600 K": [-555, -358, -173, -44], "900 K": [-608, -410, -219, -65]}, "seebeck_coefficient_with_scattering_by_density_of_states_microvolt_per_K": {"300 K": [-414, -221, -65, 2], "600 K": [-498, -302, -119, 1], "900 K": [-548, -350, -159, -9]}, "seebeck_coefficient_by_axis_microvolt_per_K": {"best conducting": {"300 K": [-464, -270, -105, -33], "600 K": [-559, -362, -178, -63], "900 K": [-619, -422, -233, -89]}, "second": {"300 K": [-463, -268, -102, -22], "600 K": [-552, -354, -167, -40], "900 K": [-598, -400, -208, -55]}, "third": {"300 K": [-462, -268, -102, 6], "600 K": [-553, -356, -171, -4], "900 K": [-603, -405, -212, -20]}}, "conductivity_over_relaxation_time_1e18_per_ohm_m_s": {"300 K": [0.034, 0.34, 3.1, 18], "600 K": [0.03, 0.3, 2.9, 17], "900 K": [0.026, 0.26, 2.5, 16]}, "conductivity_over_relaxation_time_by_axis_1e18_per_ohm_m_s": {"best conducting": {"300 K": [0.04, 0.4, 3.8, 27], "600 K": [0.037, 0.36, 3.5, 26], "900 K": [0.033, 0.33, 3.1, 24]}, "second": {"300 K": [0.033, 0.33, 3.1, 16], "600 K": [0.03, 0.29, 2.7, 15], "900 K": [0.025, 0.25, 2.3, 14]}, "third": {"300 K": [0.028, 0.28, 2.6, 12], "600 K": [0.025, 0.25, 2.3, 11], "900 K": [0.022, 0.21, 2.0, 9.9]}}, "fermi_level_above_the_conduction_band_bottom_eV": {"300 K": [-0.07, -0.01, 0.09, 0.35], "600 K": [-0.21, -0.09, 0.06, 0.33], "900 K": [-0.37, -0.18, 0.01, 0.31]}, "conductivity_mass_in_electron_masses": {"300 K": [0.83, 0.84, 0.9, 1.5], "600 K": [0.93, 0.93, 0.99, 1.6], "900 K": [1.1, 1.1, 1.1, 1.8]}, "seebeck_mass_in_electron_masses": {"300 K": [0.79, 0.79, 0.81, 0.71], "600 K": [0.8, 0.81, 0.81, 0.74], "900 K": [0.81, 0.81, 0.81, 0.74]}, "highest_power_factor_over_relaxation_time_1e10_W_per_m_K2_s": {"300 K": 3.5, "600 K": 8.6, "900 K": 13}, "doping_at_that_power_factor_per_cm3": {"300 K": 6e+19, "600 K": 1e+20, "900 K": 2e+20}, "seebeck_coefficient_at_that_power_factor_microvolt_per_K": {"300 K": -138, "600 K": -151, "900 K": -164}, "gap_of_these_bands_eV": 4.71}, "structure": {"cell": {"a": 5.538, "b": 5.683, "c": 9.536, "alpha": 101.06, "beta": 95.65, "gamma": 114.56}, "sites": [["Li", "2i", 0.2512, 0.2321, 0.0107], ["H", "2i", 0.139, 0.9168, 0.4171], ["H", "2i", 0.1777, 0.8604, 0.1464], ["H", "2i", 0.2164, 0.7633, -0.0109], ["H", "2i", 0.2014, 0.5445, 0.2832], ["H", "2i", 0.3136, 0.9514, 0.7348], ["H", "2i", 0.4466, 0.704, 0.5609], ["I", "2i", 0.3314, 0.3879, 0.7143], ["O", "2i", 0.0611, 0.7693, 0.3251], ["O", "2i", 0.1484, 0.8754, 0.0473], ["O", "2i", 0.2786, 0.428, 0.2372], ["O", "2i", 0.3229, 0.1099, 0.8043], ["O", "2i", 0.3356, 0.5634, 0.8934], ["O", "2i", 0.335, 0.1959, 0.5393], ["O", "2i", 0.3259, 0.6719, 0.6344]], "relaxed_in": "r²SCAN+rVV10", "starting_structure": "a measured one from the Crystallography Open Database"}, "ground_state": {"method": "r²SCAN+rVV10", "program": "dft", "energy_above_hull_meV_per_atom": 20, "magnetic_order": "none"}, "notes_on_the_results": {"notes": ["The bands are r²SCAN's, corrected by a fit to HSE06's own levels at 40 k-points. Near the edges the fit misses a point that is left out of it by about 4 meV, on average.", "The bands have a gap of 4.71 eV, against a gap of 3.42 eV in r²SCAN with spin–orbit coupling.", "Within 0.3 eV of their bottom, the conduction bands have minima at Γ (one valley).", "The sums count the calculated bands' states within 1.2 eV of the band edges, with BoltzTraP2's limit on the Fermi function's argument (fd._FD_XMAX) set to 60. For the second set, our script finds the mean squared velocity at each energy in bins of 0.005 meV, on up to eight randomly shifted k-meshes.", "BoltzTraP2 interpolated the bands from 530 k-points that symmetry leaves distinct, and misses further points near the edges by about 1 meV. The crystal's lattice planes lie up to 9.2 Å apart, so each k-point near a band edge was put on a line of 16 across the zone, at right angles to those planes. As a check, the sums were repeated with lines of half as many, and with a Fourier series that is smoother from one line to the next, each time with other random shifts. That changes the given tables of Seebeck coefficients and conductivities by 1% or less, with a coefficient's size taken as at least 86 μV/K and at most 500."]}, "run_times": {"this_property": ["r²SCAN single point, 2 runs (30 atoms): 9 s (48 k-points) and 14 s (168 k-points) on 16 vCPUs (AMD EPYC).", "r²SCAN single point with band energies, 2 runs (30 atoms, 48 k-points): 7 s (bands at 7 k-points) and 14 s (bands at 144 k-points) on 16 vCPUs (AMD EPYC).", "r²SCAN+SOC single point with band energies, 4 runs (30 atoms, 48 k-points): from 15 s (bands at 4 k-points) to 73 s (bands at 86 k-points) on 16 vCPUs, summing to 2.5 min.", "Gaussian-process model of a hybrid's correction to the bands, 3 runs: 2 s each on 4 vCPUs, summing to 6 s.", "HSE06+SOC single point with band energies, 2 runs (30 atoms, 18 k-points, light settings): 1.8 min (bands at 12 k-points) and 2.0 min (bands at 18 k-points) on 16 vCPUs.", "r²SCAN+SOC single point with band energies, 4 runs (30 atoms, 48 k-points): from 45 s (bands at 98 k-points) to 4.3 min (bands at 97 k-points) on 16 vCPUs (Intel Xeon), summing to 8.1 min.", "BoltzTraP2, band interpolation and Boltzmann transport, 3 runs (30 atoms, 14 bands): from 19 s (266 irreducible k-points) to 31 s (530 irreducible k-points) on 4 vCPUs (AMD EPYC), summing to 74 s.", "BoltzTraP2, band interpolation and search for valleys (30 atoms, 14 bands, 146 irreducible k-points): 4 s on 4 vCPUs (AMD EPYC).", "Together these used 4.1 vCPU-hours."]}}